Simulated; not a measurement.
{"formula": "Ag2GeO3", "space_group": "P2_12_12_1", "property": "core-level shift in X-ray photoemission", "of": {"line": "Ag 3d", "reference": "silver, in space group 225"}, "method": {"name": "r²SCAN without spin–orbit coupling, with a core electron taken out of one atom in a supercell of 48 atoms, and the valence electrons relaxed (ΔSCF). Our own script subtracts the reference crystal's result", "program": "VASP 6.6.1, with our DFT code and pydefect 0.10.1 for a charged supercell's images", "known_error": "In our tests on 16 lines of oxides with a gap, 11 shifts were 0.4 to 1.5 eV above the measured ones, by 1.1 on average, and the others, which were Ti's and those of the narrow-gap Bi₂O₂Se, were up to 0.8 below them."}, "notes": ["The hole leaves the supercell charged. The screening part includes a correction of +0.42 eV for its periodic images, with the electrons' permittivity of 5.1 to 5.7 that our DFT code gives in r²SCAN.", "Counted from the valence band's top, as the known error's measurements of such crystals are too, a shift tells as much of that top as of the atom's charge. Counted from the Fermi level, as most spectra are, the line would lie higher by up to that top's real distance from the conduction band. The top is r²SCAN's, whose error differs between kinds of state, so a small shift between two crystals with unlike tops may be the functional's.", "The sites of Ag are numbered as the structure lists them, and a value without a site is the mean over its atoms.", "A positive shift is a higher binding energy than the reference's. The initial-state part is from the level's depth in the ground state, and the screening part is positive where the hole is screened less well than in the reference. Satellites, vibrations and surfaces are left out.", "The level's depth is from the crystal's own cell, and the screening part from two runs of the supercell with the same settings, with the hole and without. There the hole's atom is a species of its own, and the others may have softer PAW files.", "The reference was calculated at its measured structure.", "The remaining notes are on the crystal's structure and ground state.", "r²SCAN puts Cu's and Ag's filled d levels too high, so such a compound's gap is typically 0.8 to 1.5 eV too narrow, and can close."], "values": {"binding_energy_from_the_valence_band_top_eV": 367.08, "binding_energy_shift_eV": -1.22, "initial_state_part_eV": -2.35, "screening_part_eV": 1.13, "binding_energy_from_the_valence_band_top_by_site_eV": {"Ag1": 367.11, "Ag2": 367.05}, "binding_energy_shift_by_site_eV": {"Ag1": -1.19, "Ag2": -1.25}, "initial_state_part_by_site_eV": {"Ag1": -2.42, "Ag2": -2.29}, "screening_part_by_site_eV": {"Ag1": 1.23, "Ag2": 1.04}, "counted_from": "the valence band's top", "reference_counted_from": "the Fermi level"}, "structure": {"cell": {"a": 4.655, "b": 6.985, "c": 10.569}, "sites": [["Ag", "4a", 0.0174, 0.1039, 0.2729], ["Ag", "4a", 0.0905, 0.1292, 0.6245], ["Ge", "4a", 0.019, 0.6319, 0.5646], ["O", "4a", 0.1516, 0.9154, 0.959], ["O", "4a", 0.1945, 0.6436, 0.7107], ["O", "4a", 0.2279, 0.3282, 0.9404]], "relaxed_in": "r²SCAN", "starting_structure": "a calculated one from the Materials Project"}, "ground_state": {"method": "r²SCAN", "program": "our DFT code", "energy_above_hull_meV_per_atom": 15, "magnetic_order": "none"}, "run_times": {"this_property": ["Our DFT code, r²SCAN DFPT permittivity and Born charges with their ground state (24 atoms, 108 k-points, 500-point k-mesh for the density and further k-points of its own for the field's response): 5.3 min on 16 vCPUs (AMD EPYC).", "pydefect, image-charge correction: 1 s on 4 vCPUs (AMD EPYC).", "Its runs, timed or not, include those on its reference."]}}